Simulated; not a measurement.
{"formula": "Y2AuC", "space_group": "P6_3/mmc", "property": "relaxed structure and formation energy", "method": {"name": "r²SCAN", "program": "dft", "known_error": "On alloys and other crystals with few anions or none in our tests, it missed measured formation enthalpies by 0.05 eV per atom and volumes by 1.5% on average. Its competing phases and elements may have used any of our builds. Put on one zero, their energies agreed within 0.13 meV per atom in nine of ten, but about one magnetic run in fifty ended in another state."}, "notes": ["A learned potential took the relaxation's first steps, and DFT finished it. No distortion of lower symmetry was looked for, except any that an order of spins or orbitals brings, so the crystal may be unstable against one.", "The values with spin–orbit coupling rest on a further run, with no atom moved. All the others leave it out.", "The hull is built from a list of measured and predicted phases of these elements, in the same method. Most of those were relaxed by a learned potential and then loosely by DFT, which in a few left the potential's cell as it was.", "In our tests the cohesive energies of 22 transition metals missed by 0.4 eV per atom on average, and a compound carries its elements' errors in proportion.", "The states at the Fermi level are averaged over about 0.1 eV.", "The formation energy is relative to hcp Y (ferromagnetic in r²SCAN, unlike the real metal; the moments lower that metal by about 40 meV per Y atom), fcc Au and graphite.", "Our list of phases has no other structure of this formula, so none was compared."], "structure": {"cell": {"a": 3.704, "c": 13.837}, "sites": [["Y", "4f", "1/3", "2/3", 0.596], ["Au", "2c", "1/3", "2/3", 0.25], ["C", "2a", 0, 0, 0]], "relaxed_in": "r²SCAN", "before_relaxation": {"source": "a calculated one from the Open Quantum Materials Database", "space_group": "P6_3/mmc", "cell": {"a": 3.693, "c": 14.096}, "sites": [["Y", "4f", "1/3", "2/3", 0.5946], ["Au", "2c", "1/3", "2/3", 0.25], ["C", "2a", 0, 0, 0]]}}, "values": {"formation_energy_eV_per_atom": -0.626, "energy_above_hull_meV_per_atom": 82, "cohesive_energy_eV_per_atom": 5.45, "band_gap_eV": 0.0, "states_at_fermi_level_per_eV_per_atom": 0.64, "unenhanced_sommerfeld_coefficient_mJ_per_K2_per_mol_of_atoms": 1.51, "density_g_per_cm3": 7.81, "volume_Å3_per_atom": 20.56, "magnetic_order": "none", "formation_energy_with_spin_orbit_eV_per_atom": -0.628, "band_gap_with_spin_orbit_eV": 0.0, "states_at_fermi_level_with_spin_orbit_per_eV_per_atom": 0.63, "dimensions_of_bonding": 3, "is_polar": false, "nearest_neighbours_Å": {"Y–C": 2.52, "Y–Au": 3.02}, "neighbours": {"Y": "3 C at 2.52 Å, 3 Au at 3.02 Å and 3 Y at 3.41 Å", "Au": "6 Y at 3.02 Å [trigonal prism]", "C": "6 Y at 2.52 Å [CY₆ octahedron, angles 85 to 95°]"}, "shortest_distances_of_other_pairs_Å": {"Au–Au": 3.7}, "lowest_mixture_of_other_formulas": [{"formula": "YAu", "space_group": "Cmcm", "share_of_atoms": 0.4, "formation_energy_eV_per_atom": -0.957, "structure_is_from": "the Materials Project"}, {"formula": "Y3C4", "space_group": "P4/mnc", "share_of_atoms": 0.35, "formation_energy_eV_per_atom": -0.475, "structure_is_from": "the Materials Project"}, {"formula": "Y3AuC", "space_group": "Pnma", "share_of_atoms": 0.25, "formation_energy_eV_per_atom": -0.637, "structure_is_by_analogy": true}], "energy_above_that_mixture_meV_per_atom": 82}, "notes_on_the_results": {"notes": ["Through its 3 C, Y shares edges with 3 Y, and corners with 9 Y (Y–C–Y 95 to 180°). That count leaves out Au.", "No lower state came from starting with parallel or opposed spins."]}, "run_times": {"relaxation_and_ground_state": ["The learned potential PET-MAD, first guess at the structure, which DFT may not use (8 atoms): 10 s on 4 vCPUs (AMD EPYC).", "r²SCAN single point, 9 runs (8 atoms): from 7 s (300 k-points, light settings) to 47 s (300 k-points, spin-polarised, light settings) on 4 vCPUs (AMD EPYC), summing to 2.3 min.", "r²SCAN single point, 2 runs (16 atoms, 150 k-points, spin-polarised, light settings): 12 to 22 s each on 16 vCPUs.", "r²SCAN relaxation (8 atoms, 300 k-points, 5 steps): 14 s on 4 vCPUs (AMD EPYC).", "r²SCAN single point with band energies (8 atoms, 363 k-points, bands at 124 k-points): 9 s on 4 vCPUs (AMD EPYC).", "r²SCAN single point with density of states (8 atoms, 192 k-points, 1,536-point k-mesh for the density of states): 13 s on 4 vCPUs (AMD EPYC).", "r²SCAN+SOC single point with density of states (8 atoms, 192 k-points, 1,536-point k-mesh for the density of states): 15 s on 16 vCPUs (AMD EPYC).", "Together these used 25 vCPU-minutes."]}}